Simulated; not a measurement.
{"formula": "Ag2HgSiTeSe3", "space_group": "Cm", "property": "surface energy and band edges", "of": {"face": "(1 1 0)", "terminations": ["Hg, with Te at 0.70 Å beneath it as cut", "Se, with Ag at 0.75 Å and Se at 1.00 Å beneath it as cut"]}, "method": {"name": "r²SCAN+rVV10 on a slab", "program": "dft"}, "notes": ["The cut breaks 5.1 Hg–Se (2.73 to 2.80 Å), 2.5 Ag–Se (2.59 Å) and 2.5 Ag–Te (2.81 Å) bonds per nm², for the two new faces together.", "The slab's two sides differ, so its energy and stress are their means, and any pair of numbers is in the order of the terminations.", "The slab is bare and stoichiometric. A learned potential (PET-OMat) chose its cut.", "The values leave out spin–orbit coupling.", "The remaining notes are on the crystal's structure and ground state.", "r²SCAN+rVV10 puts Cu's and Ag's filled d levels too high, so such a compound's gap is typically 0.6 to 1.1 eV too narrow, and can close."], "caution": "Some of these results are doubtful; see the notes after them.", "values": {"mean_surface_energy_J_per_m2": null, "ionisation_energy_eV": null, "electron_affinity_eV": null}, "structure": {"cell": {"a": 8.509, "b": 8.251, "c": 7.282, "beta": 124.3}, "sites": [["Ag", "4b", 0, 0.2202, 0], ["Hg", "2a", 0.4348, 0, 0.4897], ["Si", "2a", 0.9454, 0, 0.4789], ["Te", "2a", 0.3035, 0, 0.7594], ["Se", "2a", 0.828, 0, 0.6915], ["Se", "4b", 0.3619, 0.2784, 0.2511]], "relaxed_in": "r²SCAN+rVV10", "starting_structure": "a calculated one from the Open Quantum Materials Database", "slab": {"atoms": 64, "thickness_A": 21.4, "surface_cell": {"a": 7.3, "b": 11.09, "gamma": 77.2}}}, "ground_state": {"method": "r²SCAN+rVV10", "program": "dft", "energy_above_hull_meV_per_atom": 51, "magnetic_order": "none"}, "notes_on_the_results": {"notes": ["As cut, the slab seems to have an electric field inside, from a polar cut or from charge that passes between its sides, and it wasn't relaxed. Another termination of this face needn't have one. Such a field tilts a slab's levels, and makes its energy depend on its thickness. So its figures are unreliable, and none is given as a value.", "The remaining notes are on the crystal's structure and ground state.", "The crystal's relaxation moved far from the starting structure."], "on_the_method": {"known_error": "None applies, since it gives no value."}}, "run_times": {"this_property": ["The learned potential PET-OMat, first guess at the structure, which DFT may not use (8 atoms): 10 s on 4 vCPUs (AMD EPYC).", "The learned potential PET-OMat, screening and relaxations of candidate slabs, 4 runs (at most 128 atoms): from 88 s (1 face) to 6.7 min (13 faces) on 16 vCPUs (AMD EPYC), summing to 12 min.", "r²SCAN+rVV10 single point, 26 runs: from 21 s (16 atoms, 84 k-points) to 4.1 min (64 atoms, 40 k-points, cell with vacuum) on 16 vCPUs, summing to 43 min.", "r²SCAN+rVV10 single point, 2 runs (8 atoms): 20 s (150 k-points) and 37 s (165 k-points) on 4 vCPUs (AMD EPYC).", "r²SCAN+rVV10 relaxation in a fixed cell, 7 runs (8 k-points, cell with vacuum): from 50 s (32 atoms, 8 steps) to 4.7 min (64 atoms, 14 steps) on 16 vCPUs (AMD EPYC), summing to 16 min.", "r²SCAN+rVV10 single point with band energies, 3 runs (cell with vacuum): from 1.9 min (48 atoms, 15 k-points, bands at 22 k-points) to 3.5 min (64 atoms, 12 k-points, bands at 17 k-points) on 16 vCPUs (AMD EPYC), summing to 8.8 min.", "r²SCAN+rVV10 single point with band energies, 2 runs (8 atoms, bands at 1 k-point): 12 s (75 k-points) and 17 s (100 k-points) on 4 vCPUs (AMD EPYC).", "HSE06 single point with band energies, 2 runs (8 atoms, 75 k-points, bands at 5 k-points): 33 to 56 s each on 16 vCPUs.", "HSE06 single point (8 atoms, 75 k-points): 77 s on 16 vCPUs (Intel Xeon).", "Together these used 22 vCPU-hours.", "These runs were for 7 cuts of its faces together."]}}